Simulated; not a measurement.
{"formula": "Hg3(AsO4)2", "space_group": "P2_1/c", "property": "refractive index and optical absorption", "method": {"name": "r²SCAN by independent particles, moved to HSE06's gap, without excitons, local fields, phonons or spin–orbit coupling", "program": "dft", "known_error": "In our tests on 54 crystals with direct gaps over 1.2 eV, it missed the refractive index measured below the gap by 3% on average, while Abbe numbers were about a quarter too high, and absorption near the edge was often only half the measured."}, "notes": ["If p, d or f levels of Hg form a band edge, spin–orbit coupling mixes them, which can brighten a weak or forbidden transition, though not one that parity forbids, and can shrink the spread between polarisations.", "The onsets share the error of HSE06's gap. In our tests on 150 semiconductors to which it gave 1 to 4 eV, HSE06 missed the measured gap by 0.3 eV on average, and was up to about 1 eV too narrow in ionic ones.", "The remaining notes are on the crystal's structure and ground state.", "The gap in r²SCAN is typically 20 to 30% too narrow, by our tests."], "values": {"refractive_index_at_long_wavelengths": 1.98, "electronic_permittivity": 3.9, "refractive_index_at_589_nm": 2.04, "refractive_index_at_589_nm_by_polarisation": {"at 21° from a": 2.0, "along b": 2.05, "at 11° from c": 2.07}, "birefringence_at_long_wavelengths": 0.065, "birefringence_at_589_nm": 0.071, "abbe_number": 20, "onset_of_direct_absorption_at_1_per_μm_eV": 3.21, "onset_above_band_gap_eV": 0.58, "onset_of_direct_absorption_at_10_per_μm_eV": 4.37, "direct_absorption_at_589_nm_per_μm": 0, "efficiency_of_an_ideal_solar_cell_0.5_μm_thick_by_direct_absorption_percent": 2.9}, "structure": {"cell": {"a": 10.15, "b": 11.781, "c": 6.548, "beta": 100.24}, "sites": [["Hg", "4e", 0.0475, 0.1208, 0.1667], ["Hg", "4e", 0.2989, 0.109, 0.6823], ["Hg", "4e", 0.337, 0.6657, 0.5856], ["As", "4e", 0.0979, 0.6314, 0.9105], ["As", "4e", 0.3957, 0.097, 0.2068], ["O", "4e", 0.0465, 0.2064, 0.5838], ["O", "4e", 0.0861, 0.5561, 0.6851], ["O", "4e", 0.1319, 0.5526, 0.1237], ["O", "4e", 0.2166, 0.728, 0.873], ["O", "4e", 0.2774, 0.0859, 0.9859], ["O", "4e", 0.2969, 0.1475, 0.3735], ["O", "4e", 0.45, 0.5383, 0.7681], ["O", "4e", 0.4798, 0.6857, 0.3105]], "relaxed_in": "r²SCAN", "starting_structure": "a measured one from the Crystallography Open Database"}, "ground_state": {"method": "r²SCAN", "program": "dft", "energy_above_hull_meV_per_atom": 0, "magnetic_order": "none"}, "notes_on_the_results": {"notes": ["Every transition is moved up by 1.03 eV, which makes the least direct gap 2.77 eV, as in HSE06. The band gap in HSE06 is 2.63 eV, and without phonons nothing is absorbed between the two.", "The transition across r²SCAN's least direct gap, at Γ, is weak: its Kane energy 2|p|²/m is 0.03 eV, as a mean over polarisations. That is summed over the 2 transitions within about 0.03 eV of the lowest. The first transition at that point whose mean Kane energy is 1 eV or more lies 1.65 eV higher.", "Direct absorption that is under 1 per μm, but can still matter in a thick piece, begins at the least direct gap of 2.77 eV.", "Some polarisation reaches 1 per μm at 3.13 eV, and at 3.28 eV all of them do, a spread of 0.15 eV. The first polarisation lies at 25° from a and the last at 31° from c, 86° apart.", "Up to 10 eV, the mean ε₂, smoothed by 0.1 eV, has peaks of 3.2 at 6.0 eV and 3.2 at 7.9 eV.", "Sunlight (AM1.5G) offers 4.7 mA/cm² above the band gap of 2.63 eV, of which a film 500 nm thick on a mirror, with no reflection at its front, absorbs 1.4 by direct transitions. With only the radiative loss of a perfect absorber with that gap, a film's efficiency would be 2.9%."]}, "run_times": {"this_property": ["HSE06 single point with band energies (52 atoms, 12 k-points, bands at 6 k-points): 40 s on 32 vCPUs (AMD EPYC).", "r²SCAN single point with independent-particle optics (52 atoms, 24 k-points, 437 bands, k·p interpolation between the k-points): 5.7 min on 4 vCPUs (Intel Xeon 6975P-C).", "r²SCAN single point with independent-particle optics (52 atoms, 24 k-points, 1 k-point for the optics, 75 empty bands): 3.1 min on 4 vCPUs (Intel Xeon 6975P-C).", "Together these used 56 vCPU-minutes."]}}